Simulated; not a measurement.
{"formula": "Y2ZnTiO6", "space_group": "P2_1/c", "property": "Seebeck coefficient against doping and temperature", "of": {"carriers": "electrons"}, "method": {"name": "Boltzmann equation at a constant relaxation time, on r²SCAN's bands with spin–orbit coupling", "program": "The DFT code and BoltzTraP2 26.3.1", "known_error": "In our only tests with gaps over 1 eV in r²SCAN, on three oxides and TiCoSb, whose gaps reach 2.2 eV, it fell short of all 14 measured coefficients, typically by a third."}, "notes": ["BoltzTraP2 interpolated the bands from 368 k-points that symmetry leaves distinct, and misses further points near the edges by about 2 meV.", "Each mass is that of one parabolic band with as many electrons and the same conductivity or Seebeck coefficient.", "The values without an axis are for grains of all orientations side by side. In so low a symmetry the axes are the conductivity's principal ones, which are found anew at each doping and temperature.", "While one sign of carrier conducts, the coefficient depends on how the relaxation time changes with energy, and not on its length. The second set of values has scattering in proportion to the density of states, which in doped crystals missed measurements by more, nearly always falling short, and sometimes had the wrong sign.", "Doping only moves the Fermi level in the static crystal's bands, which is crude at 10²¹ per cm³. Phonon drag and polarons are left out, and whether the crystal can be so doped or so heated isn't calculated.", "The remaining notes are on the crystal's structure and ground state.", "In a wide-gap oxide of Ti, V, Nb, Ta, Mo or W, the gap in r²SCAN is typically 0 to 15% below the measured edge of absorption, by our tests."], "caution": "Some of these results are doubtful; see the notes after them.", "structure": {"cell": {"a": 5.293, "b": 5.632, "c": 9.241, "beta": 124.3}, "sites": [["Y", "4e", 0.2281, 0.0705, 0.7477], ["Zn", "2a", 0, 0, 0], ["Ti", "2d", 0.5, 0, 0.5], ["O", "4e", 0.1444, 0.1843, 0.4441], ["O", "4e", 0.256, 0.7053, 0.4364], ["O", "4e", 0.3753, 0.0446, 0.258]], "relaxed_in": "r²SCAN", "starting_structure": "a calculated one from the Open Quantum Materials Database"}, "values": {"net_doping_per_cm3": [1e+18, 1e+19, 1e+20, 1e+21], "seebeck_coefficient_microvolt_per_K": {"300 K": [-582, -386, -200, -78], "600 K": [-714, -516, -322, -152], "900 K": [-793, -594, -397, -210]}, "seebeck_coefficient_with_scattering_by_density_of_states_microvolt_per_K": {"300 K": [-510, -313, -128, 13], "600 K": [-626, -428, -232, -53], "900 K": [-704, -506, -308, -117]}, "seebeck_coefficient_by_axis_microvolt_per_K": {"best conducting": {"300 K": [-582, -386, -200, -74], "600 K": [-709, -511, -316, -145], "900 K": [-785, -587, -390, -202]}, "second": {"300 K": [-590, -393, -208, -83], "600 K": [-720, -522, -327, -156], "900 K": [-797, -599, -402, -214]}, "third": {"300 K": [-570, -373, -188, -83], "600 K": [-722, -524, -331, -174], "900 K": [-811, -613, -416, -232]}}, "conductivity_over_relaxation_time_1e18_per_ohm_m_s": {"300 K": [0.013, 0.13, 1.2, 7.5], "600 K": [0.0067, 0.067, 0.64, 4.7], "900 K": [0.0035, 0.035, 0.35, 2.9]}, "conductivity_over_relaxation_time_by_axis_1e18_per_ohm_m_s": {"best conducting": {"300 K": [0.023, 0.23, 2.1, 13], "600 K": [0.011, 0.11, 1.1, 7.8], "900 K": [0.0058, 0.058, 0.57, 4.7]}, "second": {"300 K": [0.011, 0.11, 1.0, 6.8], "600 K": [0.0057, 0.057, 0.55, 4.2], "900 K": [0.0031, 0.031, 0.31, 2.6]}, "third": {"300 K": [0.0063, 0.063, 0.56, 2.9], "600 K": [0.003, 0.03, 0.29, 2.1], "900 K": [0.0017, 0.017, 0.17, 1.5]}}, "fermi_level_above_the_conduction_band_bottom_eV": {"300 K": [-0.11, -0.05, 0.02, 0.12], "600 K": [-0.31, -0.19, -0.07, 0.07], "900 K": [-0.55, -0.37, -0.19, -0.01]}, "conductivity_mass_in_electron_masses": {"300 K": [2.1, 2.1, 2.3, 3.8], "600 K": [4.2, 4.2, 4.4, 6.0], "900 K": [7.9, 8.0, 8.1, 9.6]}, "seebeck_mass_in_electron_masses": {"300 K": [2.0, 2.0, 2.1, 2.7], "600 K": [2.8, 2.8, 2.8, 3.1], "900 K": [3.4, 3.4, 3.4, 3.5]}, "highest_power_factor_over_relaxation_time_1e10_W_per_m_K2_s": {"300 K": 5.5, "600 K": 11, "900 K": 13}, "doping_at_that_power_factor_per_cm3": {"300 K": 3e+20, "600 K": 8e+20, "900 K": 1e+21}, "seebeck_coefficient_at_that_power_factor_microvolt_per_K": {"300 K": -138, "600 K": -170, "900 K": -210}, "gap_of_these_bands_eV": 3.48}, "ground_state": {"method": "r²SCAN", "program": "dft", "energy_above_hull_meV_per_atom": 24, "magnetic_order": "none"}, "notes_on_the_results": {"notes": ["The bands have a gap of 3.48 eV, against a gap of 3.49 eV without spin–orbit coupling.", "Within 0.3 eV of their bottom, the conduction bands have minima at the zone-boundary point k = (0.5, 0, 0) (one valley), at the zone-boundary point k = (0.5, 0.5, −0.5) (one valley, 0.20 eV higher), at the zone-boundary point k = (0, 0.5, 0.5) (one valley, 0.26 eV higher) and at the zone-boundary point k = (0.5, 0, 0) (one valley, 0.28 eV higher). Here k is in the reciprocal axes of the conventional cell. Valleys with a barrier of under 15 meV between them count as one.", "The highest power factor is sought among the dopings of 10¹⁷ to 10²¹ per cm³ that give the coefficient the carriers' own sign, and leave the Fermi level within 0.5 eV of the gap. At 900 K it is still rising at one of those limits."]}, "run_times": {"this_property": ["r²SCAN+SOC single point with band energies, 3 runs (20 atoms, 48 k-points): from 14 s (bands at 57 k-points) to 86 s (bands at 221 k-points) on 16 vCPUs, summing to 2.7 min.", "BoltzTraP2, band interpolation and Boltzmann transport (20 atoms, 18 bands, 368 irreducible k-points): 6 s on 4 vCPUs (AMD EPYC).", "BoltzTraP2, band interpolation and search for valleys (20 atoms, 18 bands, 368 irreducible k-points): 3 s on 4 vCPUs (AMD EPYC).", "Together these used 44 vCPU-minutes."]}}